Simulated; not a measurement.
{"formula": "Ag2Ga2Bi", "space_group": "I4/mmm", "property": "Bader charges", "method": {"name": "r²SCAN, with Bader's analysis of the density", "program": "our DFT code", "known_error": "In our tests on over 100 crystals, our DFT code's and VASP's mean charges of an element differed by 0.01 e in the median, and by about 0.3 e at most, in perchlorates, where our DFT code's match a calculation with all the electrons."}, "notes": ["A Bader charge is not an oxidation state: in a salt it's usually smaller, and in an alloy it also counts how the atoms share the space.", "Our own script averages the atoms' charges, and gives any maximum of the density on a bond between two like atoms of a non-metal or metalloid to those atoms.", "Electrons between the atoms, as in an electride, count as an atom's unless the density has a maximum there.", "The values leave out spin–orbit coupling."], "structure": {"cell": {"a": 3.971, "c": 13.088}, "sites": [["Ag", "4e", 0, 0, 0.3916], ["Ga", "4d", 0, 0.5, 0.25], ["Bi", "2a", 0, 0, 0]], "relaxed_in": "r²SCAN", "starting_structure": "a calculated one from the Alexandria database"}, "values": {"mean_charges_e": {"Ag": -0.29, "Ga": 0.2, "Bi": 0.17}, "mean_basin_volumes_Å3": {"Ag": 20.0, "Ga": 17.4, "Bi": 28.3}}, "ground_state": {"method": "r²SCAN", "program": "our DFT code", "energy_above_hull_meV_per_atom": 139, "magnetic_order": "none"}, "run_times": {"this_property": ["Our DFT code, r²SCAN single point with Bader charges (5 atoms, 972 k-points): 19 s on 4 vCPUs (Intel Xeon)."]}}